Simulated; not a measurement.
{"formula": "Sr2BiAlO6", "space_group": "Fm-3m", "property": "spin–orbit splittings at the band edges", "method": {"name": "r²SCAN with spin–orbit coupling", "program": "dft", "known_error": "In our tests on 11 semiconductors with no atom heavier than tellurium, r²SCAN's split-off energies were typically 5% under the measured ones (in Carrier and Wei, arXiv:cond-mat/0403409), while its gaps are usually too narrow, and its spin splittings have had only one test against measurement (Sakano et al., arXiv:1205.3005)."}, "notes": ["The bands, and so the gap, were made self-consistent with spin–orbit coupling, with no atom moved.", "The crystal has an inversion, which with time reversal keeps every level twofold, so no band's spins are split."], "caution": "Some of these results are doubtful; see the notes after them.", "values": {"r²SCAN_gap_without_the_coupling_eV": 0.92, "r²SCAN_gap_with_the_coupling_eV": 0.96, "valence_top_at": "Γ", "conduction_bottom_at": "Γ", "valence_spin_splitting_meV": 0, "valence_spin_splitting_coefficient_α_eV_Å": 0, "conduction_spin_splitting_meV": 0, "conduction_spin_splitting_coefficient_α_eV_Å": 0}, "structure": {"cell": {"a": 7.944}, "sites": [["Sr", "8c", 0.25, 0.25, 0.25], ["Bi", "4a", 0, 0, 0], ["Al", "4b", 0.5, 0.5, 0.5], ["O", "24e", 0.26, 0, 0]], "relaxed_in": "r²SCAN", "starting_structure": "a calculated one from the Materials Project"}, "ground_state": {"method": "r²SCAN", "program": "dft", "energy_above_hull_meV_per_atom": 36, "magnetic_order": "none"}, "notes_on_the_results": {"notes": ["Without the coupling, the valence edge at Γ is a threefold level. With it, the second pair of levels there lies under 1 meV lower than the first, and the third 19 meV lower. The closest fit to one threefold level has a split-off energy of 19 meV. That doesn't count as a value, since without the coupling another level lies 800 meV lower, and the coupling here may be strong enough to mingle the two.", "Without the coupling, the conduction edge isn't a threefold level that lies clear of the other bands, so it gets no split-off energy.", "The remaining notes are on the crystal's structure and ground state.", "At its size, the gap in r²SCAN is typically 20 to 40% too narrow, by our tests, and can be under half the real one."]}, "run_times": {"this_property": ["r²SCAN+SOC single point with band energies (10 atoms, 5×5×5 k-mesh, with a search for the band edges over many further k-points): 6 s on 16 vCPUs (AMD EPYC)."]}}